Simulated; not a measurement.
{"formula": "MoNiP2", "space_group": "P6_3/mmc", "property": "surface energy and work function", "of": {"face": "(1 0 -1 0)", "termination": "P, with MoNi at 0.96 Å beneath it as cut"}, "method": {"name": "r²SCAN on a slab", "program": "dft", "known_error": "In our r²SCAN tests, work functions were 0.2 eV too low on average and up to 0.7 (37 faces of 16 crystals), and five elements' mean surface energies within 21% of measurement; compounds' are untested."}, "notes": ["The slab has no spin, so any moment that Ni would take up at the face is left out.", "The surface stress is rough: in our test on one face of a metal, it went from 0.8 to 1.9 N/m with the mesh and the thickness.", "The cut breaks 10.8 Mo–Mo (3.33 Å), 10.8 Mo–P (2.46 Å) and 10.8 Ni–P (2.29 Å) bonds per nm², for the two new faces together.", "The slab is bare and stoichiometric. A learned potential (PET-OMat) chose its cut and starting positions, from which r²SCAN relaxed it. A reconstruction may have been missed, and no other thickness was tried."], "structure": {"cell": {"a": 3.331, "c": 11.133}, "sites": [["Mo", "2b", 0, 0, 0.25], ["Ni", "2a", 0, 0, 0], ["P", "4f", "1/3", "2/3", 0.112]], "relaxed_in": "r²SCAN", "starting_structure": "a calculated one from the Materials Project", "slab": {"atoms": 32, "thickness_A": 11.5, "surface_cell": {"a": 3.33, "b": 11.13, "gamma": 90.0}}}, "values": {"surface_energy_J_per_m2": 1.8, "work_function_eV": 4.99, "tensile_surface_stress_averaged_over_directions_N_per_m": 1.4, "outer_atoms_move_out_from_slab_middle_A": {"P": 0.04}}, "ground_state": {"method": "r²SCAN", "program": "dft", "energy_above_hull_meV_per_atom": 0, "magnetic_order": "none"}, "run_times": {"this_property": ["The learned potential PET-OMat, first guess at the structure, which DFT may not use (8 atoms): 8 s on 4 vCPUs (AMD EPYC).", "The learned potential PET-OMat, screening and relaxations of candidate slabs, 3 runs (at most 112 atoms): from 17 s (1 face) to 3.0 min (14 faces) on 16 vCPUs (AMD EPYC), summing to 3.8 min.", "r²SCAN relaxation in a fixed cell, 3 runs (cell with vacuum): from 11 s (16 atoms, 77 k-points, 5 steps) to 60 s (48 atoms, 33 k-points, 6 steps) on 16 vCPUs, summing to 1.8 min.", "r²SCAN relaxation in a fixed cell (8 atoms, 121 k-points, cell with vacuum, 4 steps): 15 s on 4 vCPUs (AMD EPYC).", "r²SCAN single point, 4 runs: from 17 s (16 atoms, 170 k-points, cell with vacuum) to 1.8 min (48 atoms, 68 k-points, cell with vacuum) on 16 vCPUs, summing to 2.9 min.", "r²SCAN single point (8 atoms, 2,244 k-points): 5 s on one H100 GPU.", "r²SCAN single point, 3 runs (8 atoms): from 15 s (289 k-points, cell with vacuum) to 55 s (1,955 k-points) on 4 vCPUs, summing to 86 s.", "Together these used 2.4 vCPU-hours and 5 s of an H100.", "These runs were for 4 cuts of its faces together."]}}